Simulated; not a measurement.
{"formula": "Be2SeS", "space_group": "I-42d", "property": "point defect", "of": {"defect": "Cl on S's site"}, "method": {"name": "r²SCAN supercell at one k-point, searched from several starting structures in PBEsol, corrected for its size, and set against HSE06's band edges", "program": "VASP 6.6.1, with our DFT code for the band edges and the permittivity, and pydefect 0.10.1 for the correction"}, "notes": ["Charges from +1 to −1 were calculated, in a supercell of 64 atoms whose images lie 10.0 Å apart. There, at one mean-value k-point, away from Γ, VASP relaxed nine defect structures with PBEsol, and then, with r²SCAN, the best at each charge that the defect held. A relaxation stops, often at its first step in the second functional, once it is predicted to gain under 4 meV more in the first or 8 meV in the second, and that gain is counted. One that runs out of steps may have up to 50 meV left. The size correction (after Kumagai and Oba) uses a static permittivity of 7.3.", "The remaining notes are on the crystal's structure and ground state.", "The gap in r²SCAN is typically 20 to 30% too narrow, by our tests."], "caution": "Some of these results are doubtful; see the notes after them.", "values": {"host_band_gap_eV": 3.7, "stable_charges": [1, -1], "transition_levels": [{"charges": "+1/-1", "above_valence_band_eV": 3.46, "below_conduction_band_eV": 0.24}], "formation_energy_with_fermi_level_at_valence_band_top_eV": {"+1": -1.02, "-1": 5.89}, "formation_energy_with_fermi_level_in_mid_gap_eV": 0.83, "growth_for_these_energies": {"favours_the_defect": "most", "chemical_potentials_from_elements_at_0_K_eV": {"Cl": -2.48, "S": -2.44}, "in_equilibrium_with": ["the phases into which the crystal would decompose, in its place", "elemental Be", "solid BeS from the Materials Project", "solid BeCl₂ from the Materials Project"]}}, "structure": {"cell": {"a": 5.015, "c": 10.022}, "sites": [["Be", "8d", 0.268, 0.25, 0.125], ["Se", "4a", 0, 0, 0], ["S", "4b", 0, 0, 0.5]], "relaxed_in": "r²SCAN", "starting_structure": "a calculated one from the Alexandria database"}, "ground_state": {"method": "r²SCAN", "program": "our DFT code", "energy_above_hull_meV_per_atom": 10, "magnetic_order": "none"}, "notes_on_the_results": {"notes": ["Aligned by the mean electrostatic potential, HSE06's valence-band top lies 0.38 eV below r²SCAN's, and its conduction-band bottom 0.04 eV above r²SCAN's, whose gap is 3.27 eV with the supercell's settings. Unless it is said below, a deep level stays put while those edges move, so its depth changes by that edge's shift.", "The level (+1/−1) takes more than one electron at once (negative U), and there the charge 0 lies 0.15 eV higher by a hydrogen-like estimate.", "At a charge of +1, it has 4 Be at 2.30 Å, where S had 4 Be at 2.12 Å. At a charge of −1, it has 3 Be at 2.18 to 2.21 Å, where S had 4 Be at 2.12 Å (of which 1 Be is now 3.28 Å away), and 2 Be atoms have moved 0.8 to 1.0 Å off their sites.", "These energies put the crystal 10 meV per atom above its competing phases of other formulas, which is within the functional's error, so it is taken as level with them, which narrows the chemical potentials' range or fixes them.", "Cl₂ is taken as no richer than at 1000 K and 1 bar, and all else is at 0 K. With the Fermi level less than 1.02 eV above the valence-band top its energy is below zero, so it would form until it had pushed the Fermi level back.", "Only the nearest neighbours are listed, so longer bonds may be left out. HSE06 often makes so wide a gap too narrow, by a few tenths of an eV or, in the widest, by over 2 eV, so levels may lie further from one edge or both than is given, and one just inside the true gap may be missed. The edges' error also passes into the formation energies of charged states, and of those with a shallow or localised carrier."], "on_the_method": {"known_error": "Twenty donors' levels were 0.15 eV from measured ones on average, but the seven deeper than 0.1 eV were 0.4 off and the worst 1.4; formation energies were 0.5 eV off for Schottky and Frenkel pairs, nearly all in halides, and a like calculation of neutral oxygen vacancies was 0.8 eV off."}}, "run_times": {"this_property": ["Our DFT code, r²SCAN single point (8 atoms, 75 k-points): 5 s on 4 vCPUs (Intel Xeon).", "Our DFT code, HSE06 single point with band energies (8 atoms, 75 k-points, bands at 1 k-point): 10 s on 16 vCPUs (AMD EPYC).", "Our DFT code, r²SCAN single point with band energies (8 atoms, 147 k-points, bands at 4 k-points): 6 s on 4 vCPUs (Intel Xeon).", "Our DFT code, r²SCAN DFPT Γ-point phonons, permittivity and Born charges with their ground state (8 atoms, 75 k-points, further k-points of its own for the field's response): 25 s on 4 vCPUs (AMD EPYC).", "pydefect, finite-size charge corrections, 8 runs: 2 to 3 s each on 4 vCPUs, summing to 18 s.", "Its runs, timed or not, include those on the perfect crystal, and any on an element, but not those behind its hull of competing phases."]}}